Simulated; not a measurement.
{"formula": "Sc3IrC4", "space_group": "Immm", "property": "orbital make-up of the electronic states", "method": {"name": "r²SCAN, with Löwdin's projections of the states", "program": "our DFT code", "known_error": "In our tests on 61 crystals, our DFT code and VASP agreed within 0.05 eV on a centre and 1 point on a share nine times in ten, but another choice of orbitals often changes a share by 10 to 60% of itself, and typically moves a centre by 0.1 eV, or by 0.3 for an early metal's d and 0.7 for a metal's p."}, "notes": ["Our DFT code projects the states on free atoms' orbitals, made orthogonal by Löwdin's method, and our own script averages over energy, so counts and shares are approximate.", "A shell's centre is the mean energy of the middle 80% of its filled states, over all its element's atoms, and its marks are the means around their 10% and 90% points. Its count includes its share of the bonds, so a formally empty shell has one too.", "Energies are from the Fermi level, and states are counted down to −12 eV, or −17 for Sc 3d and C 2p. A shell may have gaps between its marks, so its centre is a mean and needn't be a level. Weight in a distant band can pull a mark far out, and the centre too.", "Densities of states are of both spins, and are converged to about 5%, except beside narrow peaks and in dips. Those at the Fermi level are averaged over about 0.1 eV, so beside a steep edge they take in its tail.", "The rest of the states lies in shells that aren't named, such as most elements' outer s, or in no orbital, as between the atoms. Most metals' empty p shells aren't projected on, so their neighbours' counts and shares take in part of that weight.", "The d shell of Sc is wide enough to take in part of the neighbours' states, so its weight in the filled states and at the Fermi level can be too high.", "These states are calculated without spin–orbit coupling, which would split Ir 5d.", "The remaining notes are on the crystal's structure and ground state.", "A measured crystal that otherwise matches it is reported with a distortion to a lower symmetry, which the calculated one lacks."], "structure": {"cell": {"a": 3.447, "b": 4.432, "c": 12.188}, "sites": [["Sc", "2a", 0, 0, 0], ["Sc", "4j", 0.5, 0, 0.3094], ["Ir", "2c", 0.5, 0.5, 0], ["C", "8l", 0, 0.3364, 0.3722]], "relaxed_in": "r²SCAN", "starting_structure": "a calculated one from the Materials Project"}, "values": {"filled_shells": {"Sc 3d": {"electrons_per_atom": 1.8, "centre_eV": -3.31, "lower_mark_eV": -9.2, "upper_mark_eV": -0.7}, "Ir 5d": {"electrons_per_atom": 7.7, "centre_eV": -3.78, "lower_mark_eV": -7.0, "upper_mark_eV": -1.3}, "C 2p": {"electrons_per_atom": 3.3, "centre_eV": -4.78, "lower_mark_eV": -9.5, "upper_mark_eV": -1.3}}, "states_at_the_fermi_level_per_eV_per_atom": 0.28, "mean_states_per_eV_per_atom_in_ranges_from_the_fermi_level": {"−1.5 to 0 eV": 0.36, "−0.3 to 0 eV": 0.26, "0 to 0.3 eV": 0.3, "0 to 1.5 eV": 0.29}, "shares_at_the_fermi_level_percent": {"Sc 3d": 42, "C 2p": 34, "Ir 5d": 19, "the rest": 5}, "states_at_the_fermi_level_per_eV_per_atom_of_its_element": {"Sc 3d": 0.32, "Ir 5d": 0.44, "C 2p": 0.19}}, "ground_state": {"method": "r²SCAN", "program": "our DFT code", "energy_above_hull_meV_per_atom": 0, "magnetic_order": "none"}, "notes_on_the_results": {"notes": ["Within 1.5 eV of the Fermi level the density of states, per eV and atom and averaged over about 0.1 eV, is highest (0.58) at −1.05 eV. Within 1.5 eV of the Fermi level it is lowest (0.21) at +0.35 eV."]}, "run_times": {"this_property": ["Our DFT code, r²SCAN single point with density of states (8 atoms, 11×11×11 k-mesh, 20×20×20 k-mesh for the density of states): 20 s on 16 vCPUs (AMD EPYC)."]}}